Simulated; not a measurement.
{"formula": "TlCa2AcTe4", "space_group": "P2/m", "property": "spin–orbit splittings at the band edges", "method": {"name": "r²SCAN with spin–orbit coupling", "program": "dft", "known_error": "In our tests on 11 semiconductors with no atom heavier than tellurium, r²SCAN's split-off energies were typically 5% under the measured ones (in Carrier and Wei, arXiv:cond-mat/0403409), while its gaps are usually too narrow, and its spin splittings have had only one test against measurement (Sakano et al., arXiv:1205.3005)."}, "notes": ["The bands, and so the gap, were made self-consistent with spin–orbit coupling, with no atom moved.", "The crystal has an inversion, which with time reversal keeps every level twofold, so no band's spins are split.", "Coordinates of k are in the reciprocal axes of the conventional cell.", "The remaining notes are on the crystal's structure and ground state.", "Without spin–orbit coupling, a narrow gap in r²SCAN+rVV10 of a compound of Sb, Te, Hg or Tl can be too wide as well as too narrow."], "structure": {"cell": {"a": 8.031, "b": 4.644, "c": 8.013, "beta": 108.76}, "sites": [["Tl", "1a", 0, 0, 0], ["Ca", "1e", 0.5, 0.5, 0], ["Ca", "1g", 0.5, 0, 0.5], ["Ac", "1f", 0, 0.5, 0.5], ["Te", "2m", 0.2642, 0, 0.7508], ["Te", "2n", 0.2702, 0.5, 0.2633]], "relaxed_in": "r²SCAN+rVV10", "starting_structure": "a calculated one from the Alexandria database"}, "values": {"r²SCAN_gap_without_the_coupling_eV": 0.85, "r²SCAN_gap_with_the_coupling_eV": 0.79, "valence_top_at": "zone-boundary point k = (0, 0, 0.5)", "conduction_bottom_at": "Γ", "valence_spin_splitting_meV": 0, "valence_spin_splitting_coefficient_α_eV_Å": 0, "conduction_spin_splitting_meV": 0, "conduction_spin_splitting_coefficient_α_eV_Å": 0}, "ground_state": {"method": "r²SCAN+rVV10", "program": "dft", "energy_above_hull_meV_per_atom": 50, "magnetic_order": "none"}, "notes_on_the_results": {"notes": ["Without the coupling, neither edge is a threefold level that lies clear of the other bands, so no split-off energy is given."]}, "run_times": {"this_property": ["r²SCAN single point, 2 runs (8 atoms): 31 s (32 k-points) and 80 s (128 k-points) on 4 vCPUs (Intel Xeon).", "r²SCAN single point with band energies (8 atoms, 80 k-points, bands at 137 k-points): 21 s on 16 vCPUs (Intel Xeon).", "r²SCAN single point with band energies (8 atoms, 80 k-points, bands at 26 k-points): 71 s on 4 vCPUs (Intel Xeon).", "r²SCAN+SOC single point with band energies (8 atoms, 54 k-points, with a search for the band edges over many further k-points): 4.6 min on 16 vCPUs (Intel Xeon).", "Together these used 91 vCPU-minutes."]}}